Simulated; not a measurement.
{"formula": "MoO3", "space_group": "Pnma", "property": "band gap's change with temperature", "method": {"name": "the non-adiabatic theory of Allen, Heine and Cardona, with r²SCAN's electrons and harmonic phonons from displaced atoms in a supercell", "program": "VASP 6.6.1, with our DFT code for the Born charges, the electronic permittivity and the expansion's effect on the gap; UPET 0.3.1 for the learned potentials; phonopy 4.13.0 to test the phonons; and our own scripts for the force constants, the longest polar waves, Fröhlich's estimate and the expansion", "known_error": "In our tests on tetrahedral group IV, III–V and II–VI semiconductors, 12 slopes near 300 K were typically 12% off measurement, mostly too gentle, and 15 zero-point shifts 40% off (most against the values in Miglio et al., arXiv:2011.12765), mostly too large in size, but other crystals may err far more: in LiH the method missed nearly all of the gap's measured fall from 0 to 300 K."}, "notes": ["The thermal expansion is by the quasi-harmonic approximation to first order, in the learned potential PET-OMAD, on a structure that the potential relaxed and DFT didn't. Its strains are put on the cell that is given, and DFT gives their effect on the gap.", "That expansion may be far off, as the learned potential that gives it has no dispersion, which layers, chains and molecules need.", "The phonons were calculated in one supercell, of 144 atoms and with one wave vector for its electrons, and interpolated to a mesh of 6×20×20, with a correction for longer polar waves.", "A broadening of the levels by 20 meV leaves the polar phonons' part of the slope unsure by about 20%, and usually too steep.", "Each shift, and each change of the cell, is from the static crystal, whose atoms are at rest. A band edge's shift is positive upward in energy. The edges' wave vectors are the ground state's, and a real or warm crystal may order its valleys otherwise. Excitons, spin–orbit coupling and the phonons' anharmonicity are left out.", "The vibrations are calculated without rVV10, in the cell that was relaxed with it.", "In our tests on layered HfS₂ and MoSe₂, the gap's fall from 0 to 300 K at a fixed lattice was a fifth and a half of the measured one (PMC9502516 and PMC8978178), and the expansion made both misses larger.", "Fröhlich's binding, αħω, is what the field of the polar phonons alone would give a carrier at its band edge, and is only for comparison. Its mass is the square of the mean of √m over directions and over the edge's bands, a polar phonon's energy from the edge.", "A band edge's k is in the reciprocal vectors of the cell that is given.", "The remaining notes are on the crystal's structure and ground state.", "A real form can lie above another if it is made at high pressure or temperature. DFT can also misrank two forms, as r²SCAN puts rutile above anatase, and hcp Co above bcc.", "The gap in r²SCAN+rVV10 is typically 20 to 30% too narrow, by our tests."], "caution": "Some of these results are doubtful; see the notes after them.", "structure": {"cell": {"a": 13.766, "b": 3.677, "c": 3.907}, "sites": [["Mo", "4c", 0.105, 0.25, 0.0779], ["O", "4c", 0.0889, 0.25, 0.5205], ["O", "4c", 0.2256, 0.25, 0.0345], ["O", "4c", 0.4338, 0.25, 0.4999]], "relaxed_in": "r²SCAN+rVV10", "starting_structure": "a measured one from the Crystallography Open Database"}, "values": {"slope_at_300_K_meV_per_K": null, "zero_point_shift_meV": null, "shift_at_300_K_meV": null}, "measured": ["The measured band gap is about 3.2 eV, an indirect gap, at an unstated temperature, taken here to be of the form with space group Pnma (quoted by Hanson et al., Advanced Functional Materials, 2017).", "A measured gap includes the effects of vibrations and of spin–orbit coupling, which usually narrow it, and an optical one is lower again by the exciton's binding. Where the gap is indirect, a value that isn't said to be direct or indirect may be the lowest direct gap."], "ground_state": {"method": "r²SCAN+rVV10", "program": "our DFT code", "energy_above_hull_meV_per_atom": 24, "band_gap_eV": 2.32, "magnetic_order": "none"}, "notes_on_the_results": {"notes": ["No value is given.", "In r²SCAN a phonon branch is imaginary or nearly so between the wave vectors that were calculated.", "Either the crystal is close to a distortion or the interpolation fails, and harmonic averages can't be trusted.", "The run's numbers follow all the same, and may be far off.", "Relaxed again for the vibrations, in the same cell, the atoms move by up to 0.01 Å.", "At a fixed lattice, zero-point motion moves the valence edge (at the zone-boundary point k = (0, 0.5, 0.5)) by +212 meV and the conduction edge (at Γ) by −202, and so the gap by −414.", "At 300 K these are +309, −272 and −581 meV.", "For comparison, the long-range field of polar phonons alone would bind a hole by 197 meV (α = 2.4, with ⟨√m⟩² = 2.3 electron masses), and an electron by 156 meV (α = 1.9, with ⟨√m⟩² = 1.4 electron masses).", "That is Fröhlich's αħω, with ε∞ = 5.1, ε₀ = 15.2 and a mean polar phonon of 83 meV.", "The phonons' mean energy is 51 meV.", "The atoms' root mean square displacements along one axis at 0 and 300 K are, in pm: O 6.1 and 12.1; Mo 3.4 and 9.4.", "The expansion changes the volume by −0.30% at 0 K and +0.16% at 300 K, by which temperature it has changed a by +0.46%, b by +0.31% and c by −0.61%.", "That would move the gap by −64 meV at 0 K and −153 meV at 300 K, with a slope of −0.357 meV/K.", "At a fixed lattice, the gap changes by −0.804 meV/K near 300 K.", "With that expansion, which is itself unsure, the gap's shifts at 0 and 300 K would be −478 and −734 meV, with a slope of −1.161 meV/K.", "None of these shifts is settled.", "Halving that mesh moves the shifts at 0 and 300 K by 5 and 54 meV, and the slope by 0.19 meV/K, so they are rough.", "Some phonons come out imaginary or next to zero from the interpolation, and the imaginary ones are left out.", "In VASP's runs for the vibrations, the gap between the wave vectors of the ground state's edges is 2.28 eV before any shift.", "The modes that slide and bend the layers are therefore rough, and so is the slope, which they feed.", "The remaining notes are on the crystal's structure and ground state.", "The crystal lies 24 meV per atom above another structure of this formula, in space group P2_1/c."]}, "run_times": {"this_property": ["Our DFT code, r²SCAN single point (16 atoms, 50 k-points): 5 s on 4 vCPUs (AMD EPYC).", "Our DFT code, r²SCAN DFPT permittivity and Born charges with their ground state (16 atoms, 50 k-points, 144-point k-mesh for the field's response in a reduced basis): 2.3 min on 16 vCPUs (AMD EPYC).", "The learned potential PET-OMAD, relaxation, and quasi-harmonic phonons in supercells (16-atom unit cell): 4.3 min on 4 vCPUs (AMD EPYC).", "Our DFT code, r²SCAN+rVV10 single point, 4 runs (16 atoms, 196 k-points): 12 to 16 s each on 4 vCPUs (AMD EPYC), summing to 60 s.", "Our DFT code, r²SCAN+rVV10 single point with band energies, 4 runs (16 atoms, 50 k-points, bands at 43 k-points): 4 to 9 s each on 16 vCPUs (AMD EPYC), summing to 28 s."]}}